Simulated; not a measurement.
{"molecule": "EtCpH", "what": "How 1-ethylcyclopentadiene ionises, takes up an electron and breaks into ions, in the gas", "formula": "C7H10", "smiles": "CCC1=CC=CC1", "about": "Each species is calculated as one molecule in vacuum, in its lowest form found. Molecules are chosen to fill series, and some have never been made.", "method": {"program": "PySCF 2.15.1, with density fitting. Our own code converges most of its orbitals, by direct minimisation, moves the atoms, and does some of its sums in a faster order.", "structures": "Relaxed in ωB97X-D3(BJ) and def2-TZVP (def2-SVP on C and H past 12 atoms), with core potentials beyond Kr, and with diffuse s and p functions for an anion. Differences of its forces gave the harmonic vibrations. Hirshfeld's charges and spins rest on spherical, spin-restricted Hartree–Fock atoms in their ground configurations, with fractional fillings.", "search": "A neutral's shapes, conformers and spins were searched with the learned potential OrbMol-v2, and then with DFT. Each ion was relaxed in its likely spins, first in def2-SVP, from the neutral's structure, from forms that the potential proposed and, with up to 8 atoms, from stretched and bent ones. It's the lowest form that any start reached, even if its bonds changed. Other isomers weren't searched for, and may lie lower.", "energies": "Differences of single points on those structures, with all electrons and scalar relativity (X2C), in x2c-TZVPPall with diffuse s, p and d functions (on H, x2c-TZVPall with a diffuse s). Each electronic state is the lowest found in ωB97X-D3(BJ), and the other methods start from it. Open shells are unrestricted, and so is a singlet where that was found to lower it. The main method is ωB97M-V, whose VV10 term is added after convergence, and B2GP-PLYP is a double hybrid. Each species has the spin that is lowest in ωB97M-V, unless all three other functionals put another lower. PBE0, and r²SCAN more so, tend to spread a hole or an extra electron too widely, which makes such ions too stable. An anion counts only if it holds its electron, in ωB97M-V and at its own structure, since the energy of one that doesn't depends on the basis.", "CCSD(T)": "On BHandHLYP's determinant of the same state, in x2c-QZVPPall with diffuse s to f functions (on H, x2c-TZVPPall with diffuse s and p). The empty orbitals are cut to the natural ones with fillings over about 10⁻⁴, and MP2 adds the rest. The valence is correlated, with the outer core of groups 1 to 12 and the filled d shell of groups 13 and 14. It isn't extrapolated to a complete basis.", "shared_terms": "Every method's value includes the same spin–orbit shift, from two-component X2C with Boettger's screening, in a split-valence basis, with 30% exact and 70% non-collinear Slater exchange, whose spin part is scaled where a transition metal's spin would otherwise change. In tests that scaling itself lowered a state by up to 0.14 eV (2% of an ionisation energy), and which states had it isn't recorded. The shift can also miss much of a degenerate level's lowering, which matters most in small radicals of heavy metals. Adiabatic values and thresholds are for 0 K, with the same unscaled zero-point energies. Vertical ones have none. An affinity is positive where the anion lies below the neutral.", "neutrals_whose_search_was_refined_in_PBE0-D3(BJ)_in_dft": ["EtCpH", "CH3", "EtCp", "C2H5"]}, "checks_against_measurements": ["On 58 measured vertical ionisation energies of main-group molecules (all closed-shell, and mostly halides, hydrides and organics), ωB97M-V is off by a mean of 0.14 eV (1.3%), which passes the limit of 3% that was set beforehand, as do its trends. Its mean signed error is -0.7%, and its largest is 0.64 eV. Its differences between related molecules are 8% off, and 123 of the 123 that are clearly not zero have the right sign. The other methods' mean errors are PBE0-D3(BJ) 2.6% on 58, r²SCAN-D4 3.9% on 58, B2GP-PLYP-D3(BJ) 1.5% on 58, CCSD(T) 0.8% on 57.", "On 34 measured adiabatic ionisation energies of main-group molecules (mostly small hydrides, halides and alkyls, and none of Ga, In, Sn or Zn), ωB97M-V is off by a mean of 0.16 eV (1.6%), which passes the limit of 3% that was set beforehand, as do its trends. Its mean signed error is -1.5%, and its largest is 0.49 eV. Its differences between related molecules are 6% off, and 62 of the 63 that are clearly not zero have the right sign. The other methods' mean errors are PBE0-D3(BJ) 2.0% on 52, r²SCAN-D4 2.6% on 52, B2GP-PLYP-D3(BJ) 1.4% on 52, CCSD(T) 0.7% on 52. Cases that ωB97M-V was probably fitted to don't count for it.", "On 16 measured thresholds of dissociative ionisation (of halomethanes, three hydrides and three carbonyls), ωB97M-V is off by a mean of 0.25 eV (2.1%), which passes the limit of 3% that was set beforehand, as do its trends. Its mean signed error is -2.1%, and its largest is 0.86 eV. Its differences between related molecules are 8% off, and 20 of the 21 that are clearly not zero have the right sign. The other methods' mean errors are PBE0-D3(BJ) 0.8% on 16, r²SCAN-D4 2.1% on 16, B2GP-PLYP-D3(BJ) 4.0% on 16, CCSD(T) 1.0% on 14.", "Vertical affinities and the other thresholds have no check of their own."], "check_of_the_search": "120 of these molecules, of up to 25 atoms, were drawn at random and calculated again from other starts, with twice the search. Of 63 main-group ones, 59 kept their ionisation energies and adiabatic affinity within 0.05 eV (about 0.5% of an ionisation energy), and in 1 a value changed by over 0.2 eV or only one search found the ion. Of 57 with a transition metal, 54 kept their ionisation energies and adiabatic affinity within 0.05 eV (about 0.5% of an ionisation energy), and in none a value changed by over 0.2 eV or only one search found the ion.", "check_in_a_second_code": "Psi4 1.11 repeated ωB97M-V's single points for 56 small molecules drawn at random, from its own first guess and with no search for the electronic state. Of 99 adiabatic ionisation energies and affinities, 88 agree within 0.02 eV (about 0.2% of an ionisation energy, or 1% of an affinity), and 9 differ by over 0.1 eV. In 8 of those Psi4's total energies are the higher, as they would be if it stopped in a higher state. The median difference is 0.3 meV. ", "doubts": ["Some of these results are doubtful; see the notes after them."], "ionisation": {"vertical_ionisation_energy": {"eV": {"ωB97M-V": 8.01, "PBE0-D3(BJ)": 7.92, "r²SCAN-D4": 7.84, "B2GP-PLYP-D3(BJ)": 8.07, "CCSD(T)": 8.29}, "agreement": "They agree on its sign, and span 0.45 eV (6% of ωB97M-V's).", "of_which_eV": {"spin–orbit": 0.0}}, "adiabatic_ionisation_energy": {"eV": {"ωB97M-V": 7.78, "PBE0-D3(BJ)": 7.67, "r²SCAN-D4": 7.59, "B2GP-PLYP-D3(BJ)": 7.84, "CCSD(T)": 8.05}, "agreement": "They agree on its sign, and span 0.46 eV (6% of ωB97M-V's).", "of_which_eV": {"zero-point": -0.02, "spin–orbit": 0.0}}, "the_ion's_relaxation_from_the_neutral's_structure_in_ωB97M-V_eV": -0.21, "the_orbital_that_is_emptied_in_ωB97M-V": {"percent_on": {"C 2p": 95, "H 1s": 4}, "rms_radius_Å": 1.8, "without_that_electron_it_is_a": "doublet"}}, "attachment": {"notes": ["At the neutral's structure, EtCpH⁻ isn't bound in these calculations, so no vertical affinity is given.", "No form of EtCpH⁻ was found that holds its electron and lies less than 1 eV above EtCpH, in ωB97X-D3(BJ) and without zero-point energy."]}, "breaking": {"a_threshold_is": "The least energy that an electron has to bring, for two parts at rest in their lowest forms. An ion can appear later than that, since no barrier or rate of breaking is calculated, and attachment happens only at the molecule's resonances, which aren't calculated either. A negative threshold means that the step gives out energy. To break a bond into neutrals or an ion pair, an electron usually has to excite the molecule first, which can take several eV more than the energy given. Only the breaks that are listed were calculated, and another, such as one within a ligand or the loss of H2 or HX, may need less.", "breaks": [{"parts": [{"species": "C6H7 (SMILES [CH2]C1=CC=CC1)", "spins": {"C6H7 (SMILES [CH2]C1=CC=CC1)": "doublet", "C6H7⁺ (from the SMILES [CH2]C1=CC=CC1)": "singlet", "C6H7⁻ (from the SMILES [CH2]C1=CC=CC1)": "singlet"}, "in_ωB97M-V_eV": {"adiabatic ionisation energy": 6.9, "adiabatic electron affinity": 0.54}}, {"species": "CH3", "name": "methyl radical", "spins": {"CH3": "doublet", "CH3⁺": "singlet", "CH3⁻": "singlet"}, "in_ωB97M-V_eV": {"adiabatic ionisation energy": 9.74, "adiabatic electron affinity": 0.05}}], "thresholds": [{"bond dissociation energy at 0 K": "EtCpH → C6H7 (SMILES [CH2]C1=CC=CC1) + CH3", "eV": {"ωB97M-V": 2.96, "PBE0-D3(BJ)": 2.81, "r²SCAN-D4": 2.49, "B2GP-PLYP-D3(BJ)": 2.93, "CCSD(T)": 2.97}, "agreement": "They agree on its sign, and span 0.48 eV (16% of ωB97M-V's).", "of_which_eV": {"zero-point": -0.34, "spin–orbit": 0.0}}, {"dissociative ionisation": "e⁻ + EtCpH → C6H7⁺ (from the SMILES [CH2]C1=CC=CC1) + CH3 + 2 e⁻", "eV": {"ωB97M-V": 9.86, "PBE0-D3(BJ)": 9.79, "r²SCAN-D4": 9.54, "B2GP-PLYP-D3(BJ)": 9.7, "CCSD(T)": 9.94}, "agreement": "They agree on its sign, and span 0.40 eV (4% of ωB97M-V's).", "of_which_eV": {"zero-point": -0.27, "spin–orbit": 0.0}, "dissociation_energy_of_EtCpH⁺_into_these_in_ωB97M-V_eV": 2.09}, {"dissociative ionisation": "e⁻ + EtCpH → C6H7 (SMILES [CH2]C1=CC=CC1) + CH3⁺ + 2 e⁻", "eV": {"ωB97M-V": 12.7, "PBE0-D3(BJ)": 12.8, "r²SCAN-D4": 12.64, "B2GP-PLYP-D3(BJ)": 12.71, "CCSD(T)": 12.78}, "agreement": "They agree on its sign, and span 0.16 eV (1% of ωB97M-V's).", "of_which_eV": {"zero-point": -0.3, "spin–orbit": 0.0}, "dissociation_energy_of_EtCpH⁺_into_these_in_ωB97M-V_eV": 4.92}, {"dissociative attachment": "e⁻ + EtCpH → C6H7⁻ (from the SMILES [CH2]C1=CC=CC1) + CH3", "eV": {"ωB97M-V": 2.42, "PBE0-D3(BJ)": 2.34, "r²SCAN-D4": 2.06, "B2GP-PLYP-D3(BJ)": 2.33, "CCSD(T)": 2.42}, "agreement": "They agree on its sign, and span 0.36 eV (15% of ωB97M-V's).", "of_which_eV": {"zero-point": -0.41, "spin–orbit": 0.0}}, {"dissociative attachment": "e⁻ + EtCpH → C6H7 (SMILES [CH2]C1=CC=CC1) + CH3⁻", "eV": {"ωB97M-V": 2.91, "PBE0-D3(BJ)": 2.88, "r²SCAN-D4": 2.62, "B2GP-PLYP-D3(BJ)": 2.98, "CCSD(T)": 2.92}, "agreement": "They agree on its sign, and span 0.36 eV (12% of ωB97M-V's).", "of_which_eV": {"zero-point": -0.37, "spin–orbit": 0.0}}, {"ion pair": "e⁻ + EtCpH → C6H7⁺ (from the SMILES [CH2]C1=CC=CC1) + CH3⁻ + e⁻", "eV": {"ωB97M-V": 9.81, "PBE0-D3(BJ)": 9.87, "r²SCAN-D4": 9.67, "B2GP-PLYP-D3(BJ)": 9.75, "CCSD(T)": 9.89}, "agreement": "They agree on its sign, and span 0.22 eV (2% of ωB97M-V's).", "of_which_eV": {"zero-point": -0.3, "spin–orbit": 0.0}}]}, {"parts": [{"species": "EtCp", "name": "ethylcyclopentadienyl radical", "spins": {"EtCp": "doublet", "EtCp⁺": "triplet", "EtCp⁻": "singlet"}, "in_ωB97M-V_eV": {"adiabatic ionisation energy": 7.92, "adiabatic electron affinity": 1.67}}, {"species": "H", "name": "hydrogen atom", "spins": {"H": "doublet", "H⁺": "singlet", "H⁻": "singlet"}, "in_ωB97M-V_eV": {"adiabatic ionisation energy": 13.45, "adiabatic electron affinity": 0.76}}], "thresholds": [{"bond dissociation energy at 0 K": "EtCpH → EtCp + H", "eV": {"ωB97M-V": 3.39, "PBE0-D3(BJ)": 3.27, "r²SCAN-D4": 3.2, "B2GP-PLYP-D3(BJ)": 3.36, "CCSD(T)": 3.46}, "agreement": "They agree on its sign, and span 0.26 eV (8% of ωB97M-V's).", "of_which_eV": {"zero-point": -0.37, "spin–orbit": 0.0}}, {"dissociative ionisation": "e⁻ + EtCpH → EtCp⁺ + H + 2 e⁻", "eV": {"ωB97M-V": 11.32, "PBE0-D3(BJ)": 11.09, "r²SCAN-D4": 10.96, "B2GP-PLYP-D3(BJ)": 11.17, "CCSD(T)": 11.47}, "agreement": "They agree on its sign, and span 0.51 eV (5% of ωB97M-V's).", "of_which_eV": {"zero-point": -0.35, "spin–orbit": 0.0}, "dissociation_energy_of_EtCpH⁺_into_these_in_ωB97M-V_eV": 3.54}, {"dissociative ionisation": "e⁻ + EtCpH → EtCp + H⁺ + 2 e⁻", "eV": {"ωB97M-V": 16.84, "PBE0-D3(BJ)": 16.91, "r²SCAN-D4": 16.81, "B2GP-PLYP-D3(BJ)": 16.94, "CCSD(T)": 17.06}, "agreement": "They agree on its sign, and span 0.25 eV (1% of ωB97M-V's).", "of_which_eV": {"zero-point": -0.37, "spin–orbit": 0.0}, "dissociation_energy_of_EtCpH⁺_into_these_in_ωB97M-V_eV": 9.07}, {"dissociative attachment": "e⁻ + EtCpH → EtCp⁻ + H", "eV": {"ωB97M-V": 1.73, "PBE0-D3(BJ)": 1.66, "r²SCAN-D4": 1.63, "B2GP-PLYP-D3(BJ)": 1.63, "CCSD(T)": 1.74}, "agreement": "They agree on its sign, and span 0.11 eV (6% of ωB97M-V's).", "of_which_eV": {"zero-point": -0.39, "spin–orbit": 0.0}}, {"dissociative attachment": "e⁻ + EtCpH → EtCp + H⁻", "eV": {"ωB97M-V": 2.63, "PBE0-D3(BJ)": 2.69, "r²SCAN-D4": 2.53, "B2GP-PLYP-D3(BJ)": 2.85, "CCSD(T)": 2.74}, "agreement": "They agree on its sign, and span 0.32 eV (12% of ωB97M-V's).", "of_which_eV": {"zero-point": -0.37, "spin–orbit": 0.0}}, {"ion pair": "e⁻ + EtCpH → EtCp⁺ + H⁻ + e⁻", "eV": {"ωB97M-V": 10.55, "PBE0-D3(BJ)": 10.5, "r²SCAN-D4": 10.28, "B2GP-PLYP-D3(BJ)": 10.66, "CCSD(T)": 10.75}, "agreement": "They agree on its sign, and span 0.47 eV (4% of ωB97M-V's).", "of_which_eV": {"zero-point": -0.35, "spin–orbit": 0.0}}]}, {"parts": [{"species": "C5H5 (SMILES [C]1=CC=CC1)", "spins": {"C5H5 (SMILES [C]1=CC=CC1)": "doublet", "C5H5⁺ (from the SMILES [C]1=CC=CC1)": "singlet", "C5H5⁻ (from the SMILES [C]1=CC=CC1)": "singlet"}, "in_ωB97M-V_eV": {"adiabatic ionisation energy": 8.22, "adiabatic electron affinity": 1.26}}, {"species": "C2H5", "name": "ethyl radical", "spins": {"C2H5": "doublet", "C2H5⁺": "singlet", "C2H5⁻": "singlet"}, "in_ωB97M-V_eV": {"adiabatic ionisation energy": 7.99, "adiabatic electron affinity": -0.24}}], "thresholds": [{"bond dissociation energy at 0 K": "EtCpH → C5H5 (SMILES [C]1=CC=CC1) + C2H5", "eV": {"ωB97M-V": 4.56, "PBE0-D3(BJ)": 4.43, "r²SCAN-D4": 4.16, "B2GP-PLYP-D3(BJ)": 4.52, "CCSD(T)": 4.53}, "agreement": "They agree on its sign, and span 0.40 eV (9% of ωB97M-V's).", "of_which_eV": {"zero-point": -0.28, "spin–orbit": 0.0}}, {"dissociative ionisation": "e⁻ + EtCpH → C5H5⁺ (from the SMILES [C]1=CC=CC1) + C2H5 + 2 e⁻", "eV": {"ωB97M-V": 12.78, "PBE0-D3(BJ)": 12.81, "r²SCAN-D4": 12.57, "B2GP-PLYP-D3(BJ)": 12.77, "CCSD(T)": 12.84}, "agreement": "They agree on its sign, and span 0.27 eV (2% of ωB97M-V's).", "of_which_eV": {"zero-point": -0.3, "spin–orbit": 0.0}, "dissociation_energy_of_EtCpH⁺_into_these_in_ωB97M-V_eV": 5.0}, {"dissociative ionisation": "e⁻ + EtCpH → C5H5 (SMILES [C]1=CC=CC1) + C2H5⁺ + 2 e⁻", "eV": {"ωB97M-V": 12.55, "PBE0-D3(BJ)": 12.59, "r²SCAN-D4": 12.45, "B2GP-PLYP-D3(BJ)": 12.61, "CCSD(T)": 12.62}, "agreement": "They agree on its sign, and span 0.17 eV (1% of ωB97M-V's).", "of_which_eV": {"zero-point": -0.24, "spin–orbit": 0.0}, "dissociation_energy_of_EtCpH⁺_into_these_in_ωB97M-V_eV": 4.77}, {"dissociative attachment": "e⁻ + EtCpH → C5H5⁻ (from the SMILES [C]1=CC=CC1) + C2H5", "eV": {"ωB97M-V": 3.29, "PBE0-D3(BJ)": 3.35, "r²SCAN-D4": 3.11, "B2GP-PLYP-D3(BJ)": 3.29, "CCSD(T)": 3.29}, "agreement": "They agree on its sign, and span 0.24 eV (7% of ωB97M-V's).", "of_which_eV": {"zero-point": -0.34, "spin–orbit": 0.0}}, {"dissociative attachment": "e⁻ + EtCpH → C5H5 (SMILES [C]1=CC=CC1) + C2H5⁻", "eV": {"ωB97M-V": 4.8, "PBE0-D3(BJ)": 4.82, "r²SCAN-D4": 4.6, "B2GP-PLYP-D3(BJ)": 4.86, "CCSD(T)": 4.75}, "agreement": "They agree on its sign, and span 0.26 eV (5% of ωB97M-V's).", "of_which_eV": {"zero-point": -0.32, "spin–orbit": 0.0}}, {"ion pair": "e⁻ + EtCpH → C5H5⁻ (from the SMILES [C]1=CC=CC1) + C2H5⁺ + e⁻", "eV": {"ωB97M-V": 11.29, "PBE0-D3(BJ)": 11.52, "r²SCAN-D4": 11.4, "B2GP-PLYP-D3(BJ)": 11.38, "CCSD(T)": 11.38}, "agreement": "They agree on its sign, and span 0.23 eV (2% of ωB97M-V's).", "of_which_eV": {"zero-point": -0.3, "spin–orbit": 0.0}}]}, {"parts": [{"species": "C7H9 (SMILES C[CH]C1=CC=CC1)", "spins": {"C7H9 (SMILES C[CH]C1=CC=CC1)": "doublet", "C7H9⁺ (from the SMILES C[CH]C1=CC=CC1)": "singlet", "C7H9⁻ (from the SMILES C[CH]C1=CC=CC1)": "singlet"}, "in_ωB97M-V_eV": {"adiabatic ionisation energy": 6.53, "adiabatic electron affinity": 0.49}}, {"species": "H", "name": "hydrogen atom", "spins": {"H": "doublet", "H⁺": "singlet", "H⁻": "singlet"}, "in_ωB97M-V_eV": {"adiabatic ionisation energy": 13.45, "adiabatic electron affinity": 0.76}}], "thresholds": [{"bond dissociation energy at 0 K": "EtCpH → C7H9 (SMILES C[CH]C1=CC=CC1) + H", "eV": {"ωB97M-V": 3.34, "PBE0-D3(BJ)": 3.12, "r²SCAN-D4": 3.02, "B2GP-PLYP-D3(BJ)": 3.34, "CCSD(T)": 3.39}, "agreement": "They agree on its sign, and span 0.37 eV (11% of ωB97M-V's).", "of_which_eV": {"zero-point": -0.38, "spin–orbit": 0.0}}, {"dissociative ionisation": "e⁻ + EtCpH → C7H9⁺ (from the SMILES C[CH]C1=CC=CC1) + H + 2 e⁻", "eV": {"ωB97M-V": 9.87, "PBE0-D3(BJ)": 9.71, "r²SCAN-D4": 9.64, "B2GP-PLYP-D3(BJ)": 9.73, "CCSD(T)": 10.02}, "agreement": "They agree on its sign, and span 0.38 eV (4% of ωB97M-V's).", "of_which_eV": {"zero-point": -0.32, "spin–orbit": 0.0}, "dissociation_energy_of_EtCpH⁺_into_these_in_ωB97M-V_eV": 2.09}, {"dissociative ionisation": "e⁻ + EtCpH → C7H9 (SMILES C[CH]C1=CC=CC1) + H⁺ + 2 e⁻", "eV": {"ωB97M-V": 16.79, "PBE0-D3(BJ)": 16.76, "r²SCAN-D4": 16.62, "B2GP-PLYP-D3(BJ)": 16.92, "CCSD(T)": 16.99}, "agreement": "They agree on its sign, and span 0.37 eV (2% of ωB97M-V's).", "of_which_eV": {"zero-point": -0.38, "spin–orbit": 0.0}, "dissociation_energy_of_EtCpH⁺_into_these_in_ωB97M-V_eV": 9.02}, {"dissociative attachment": "e⁻ + EtCpH → C7H9⁻ (from the SMILES C[CH]C1=CC=CC1) + H", "eV": {"ωB97M-V": 2.86, "PBE0-D3(BJ)": 2.72, "r²SCAN-D4": 2.65, "B2GP-PLYP-D3(BJ)": 2.78, "CCSD(T)": 2.88}, "agreement": "They agree on its sign, and span 0.23 eV (8% of ωB97M-V's).", "of_which_eV": {"zero-point": -0.46, "spin–orbit": 0.0}}, {"dissociative attachment": "e⁻ + EtCpH → C7H9 (SMILES C[CH]C1=CC=CC1) + H⁻", "eV": {"ωB97M-V": 2.58, "PBE0-D3(BJ)": 2.54, "r²SCAN-D4": 2.34, "B2GP-PLYP-D3(BJ)": 2.84, "CCSD(T)": 2.67}, "agreement": "They agree on its sign, and span 0.50 eV (19% of ωB97M-V's).", "of_which_eV": {"zero-point": -0.38, "spin–orbit": 0.0}}, {"ion pair": "e⁻ + EtCpH → C7H9⁺ (from the SMILES C[CH]C1=CC=CC1) + H⁻ + e⁻", "eV": {"ωB97M-V": 9.11, "PBE0-D3(BJ)": 9.13, "r²SCAN-D4": 8.96, "B2GP-PLYP-D3(BJ)": 9.22, "CCSD(T)": 9.3}, "agreement": "They agree on its sign, and span 0.34 eV (4% of ωB97M-V's).", "of_which_eV": {"zero-point": -0.32, "spin–orbit": 0.0}}]}], "notes": ["In ωB97M-V the lowest dissociative ionisation here is e⁻ + EtCpH → C6H7⁺ (from the SMILES [CH2]C1=CC=CC1) + CH3 + 2 e⁻, at 9.86 eV. Another is lower in PBE0-D3(BJ).", "In ωB97M-V the lowest dissociative attachment here is e⁻ + EtCpH → EtCp⁻ + H, at 1.73 eV. It's the lowest in the other methods too."]}, "structures": [{"species": "EtCpH", "spin": "singlet", "in_ωB97X-D3(BJ)": {"parts": [{"part": "CH3", "count": 1, "distances_Å": {"C–H": [1.101, 1.102, 1.102]}, "Hirshfeld_charge_e": 0.01}, {"part": "CH2", "count": 1, "distances_Å": {"C–C": 1.526, "C–H": [1.106, 1.106]}, "Hirshfeld_charge_e": 0.02}, {"part": "C", "count": 1, "distances_Å": {"C–C": [1.502, 1.511]}, "Hirshfeld_charge_e": -0.02}, {"part": "CH", "count": 1, "distances_Å": {"C–C": 1.352, "C–H": 1.092}, "Hirshfeld_charge_e": -0.03}, {"part": "CH", "count": 1, "distances_Å": {"C–C": 1.475, "C–H": 1.093}, "Hirshfeld_charge_e": -0.02}, {"part": "CH", "count": 1, "distances_Å": {"C–C": [1.348, 1.505], "C–H": 1.092}, "Hirshfeld_charge_e": -0.02}, {"part": "CH2", "count": 1, "distances_Å": {"C–H": [1.106, 1.106]}, "Hirshfeld_charge_e": 0.05}], "zero_point_energy_eV": 4.099, "atoms_Å": "C 0.000 0.000 0.000; C 0.577 -0.585 1.286; C 1.943 -0.072 1.644; C 2.713 0.824 0.986; C 3.979 1.017 1.717; C 3.980 0.240 2.819; C 2.687 -0.527 2.877; H -0.094 1.095 0.070; H 0.646 -0.226 -0.863; H -0.999 -0.412 -0.209; H 0.621 -1.687 1.208; H -0.109 -0.383 2.129; H 2.453 1.335 0.057; H 4.780 1.690 1.402; H 4.776 0.161 3.562; H 2.115 -0.307 3.798; H 2.852 -1.620 2.869"}}, {"species": "EtCpH⁺", "spin": "doublet", "⟨S²⟩_in_ωB97M-V": 0.77, "starts_relaxed": {"by the learned potential": 40, "by DFT": 3}, "in_ωB97X-D3(BJ)": {"parts": [{"part": "CH3", "count": 1, "distances_Å": {"C–H": [1.099, 1.101, 1.101]}, "Hirshfeld_charge_e": 0.09, "Hirshfeld_spin": 0.01}, {"part": "CH2", "count": 1, "distances_Å": {"C–C": 1.525, "C–H": [1.109, 1.109]}, "Hirshfeld_charge_e": 0.13, "Hirshfeld_spin": 0.08}, {"part": "C", "count": 1, "distances_Å": {"C–C": [1.476, 1.503]}, "Hirshfeld_charge_e": 0.13, "Hirshfeld_spin": 0.28}, {"part": "CH", "count": 1, "distances_Å": {"C–C": 1.41, "C–H": 1.092}, "Hirshfeld_charge_e": 0.14, "Hirshfeld_spin": 0.15}, {"part": "CH", "count": 1, "distances_Å": {"C–C": 1.409, "C–H": 1.092}, "Hirshfeld_charge_e": 0.14, "Hirshfeld_spin": 0.06}, {"part": "CH", "count": 1, "distances_Å": {"C–C": [1.395, 1.493], "C–H": 1.094}, "Hirshfeld_charge_e": 0.21, "Hirshfeld_spin": 0.39}, {"part": "CH2", "count": 1, "distances_Å": {"C–H": [1.106, 1.106]}, "Hirshfeld_charge_e": 0.17, "Hirshfeld_spin": 0.04}], "zero_point_energy_eV": 4.074, "atoms_Å": "C 0.000 0.000 0.000; C 0.585 -0.585 1.281; C 1.926 -0.105 1.670; C 2.733 0.831 0.991; C 3.941 1.015 1.693; C 3.939 0.204 2.829; C 2.661 -0.565 2.898; H -0.119 1.092 0.072; H 0.630 -0.230 -0.873; H -0.994 -0.429 -0.187; H 0.648 -1.691 1.232; H -0.079 -0.409 2.151; H 2.458 1.337 0.064; H 4.751 1.684 1.396; H 4.746 0.133 3.563; H 2.095 -0.353 3.823; H 2.829 -1.658 2.895"}}], "notes_on_the_results": {"doubts": ["In the reference determinant of B2GP-PLYP-D3(BJ), C6H7 (SMILES [CH2]C1=CC=CC1) is a mixture of spins (⟨S²⟩ is 0.93, against 0.75 for a pure doublet), which makes B2GP-PLYP-D3(BJ) less sure.", "The methods disagree on the spin of EtCp⁺: the singlet is lower in ωB97M-V, by up to 0.08 eV. The relaxed EtCp⁺ is taken as the triplet in every method.", "The methods disagree on the spin of C5H5⁺ (from the SMILES [C]1=CC=CC1): the triplet is lower in PBE0-D3(BJ) and r²SCAN-D4, by up to 0.23 eV. The relaxed C5H5⁺ (from the SMILES [C]1=CC=CC1) is taken as the singlet in every method.", "In the reference determinant of B2GP-PLYP-D3(BJ), C7H9 (SMILES C[CH]C1=CC=CC1) is a mixture of spins (⟨S²⟩ is 0.93, against 0.75 for a pure doublet), which makes B2GP-PLYP-D3(BJ) less sure."]}, "run_times": ["ωB97X-D3(BJ) relaxations of a neutral species, with its vibrations, and its single points in four functionals and with spin–orbit coupling, and its ions at that structure, its Hartree–Fock orbitals and its dipole in small fields, in PySCF, 3 runs (16 to 17 atoms): 335 to 939 s each on 8 vCPUs (AMD EPYC).", "CCSD(T) in a quadruple-zeta basis, in PySCF, 15 runs (16 to 17 atoms): 199 to 3,601 s each on 16 vCPUs (AMD EPYC, Intel Xeon).", "search over the ions' shapes, conformers and spins, with the learned potential OrbMol-v2, 7 runs (4 to 17 atoms): 24 to 155 s each on 4 vCPUs (AMD EPYC, Intel Xeon).", "ωB97X-D3(BJ) relaxations of a cation, with its vibrations, and its single points in four functionals and with spin–orbit coupling, in PySCF, 3 runs (16 to 17 atoms): 207 to 622 s each on 8 vCPUs (AMD EPYC).", "ωB97X-D3(BJ) relaxations of an anion, in PySCF (17 atoms): 153 s on 8 vCPUs (AMD EPYC).", "search over shapes, conformers and spins, with the learned potential OrbMol-v2, 3 runs (10 to 16 atoms): 21 to 45 s each on 4 vCPUs (AMD EPYC).", "ωB97X-D3(BJ) relaxations of a neutral species, with its vibrations, and its single points in four functionals and with spin–orbit coupling, and its ions at that structure, its Hartree–Fock orbitals and its dipole in small fields, in PySCF, 5 runs (1 to 13 atoms): 6 to 597 s each on 4 vCPUs (AMD EPYC).", "CCSD(T) in a quadruple-zeta basis, in PySCF, 9 runs (10 to 13 atoms): 94 to 1,195 s each on 8 vCPUs (AMD EPYC, Intel Xeon).", "ωB97X-D3(BJ) relaxations of a cation, with its vibrations, and its single points in four functionals and with spin–orbit coupling, in PySCF, 5 runs (1 to 13 atoms): 4 to 494 s each on 4 vCPUs (AMD EPYC).", "ωB97X-D3(BJ) relaxations of an anion, with its vibrations, and its single points in four functionals and with spin–orbit coupling, in PySCF, 5 runs (1 to 13 atoms): 4 to 392 s each on 4 vCPUs (AMD EPYC, Intel Xeon).", "CCSD(T) in a quadruple-zeta basis, in PySCF, 9 runs (1 to 7 atoms): 4 to 39 s each on 4 vCPUs (AMD EPYC).", "ωB97X-D3(BJ) relaxations of an anion, with its vibrations, and its single points in four functionals and with spin–orbit coupling, in PySCF, 2 runs (16 atoms): 391 to 425 s each on 8 vCPUs (AMD EPYC, Intel Xeon)."]}